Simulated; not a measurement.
{"formula": "Ca3FeAlZr2SiO12", "space_group": "I-42d", "property": "band gap and magnetic moments under pressure", "method": {"name": "r²SCAN+U (U = 2.5 eV on Fe), from cells of slightly less and more volume with the shape and atoms relaxed, at 0 K", "program": "dft", "known_error": "In our tests of r²SCAN on nine mostly stiff crystals without moments, the gap's dE/d ln V was on average 1.0 eV from the measured one and its dE/dP 7 meV per GPa, though a soft crystal's error per GPa can be many times that, and those tests say nothing of a magnet's slopes."}, "notes": ["The remaining notes are on the crystal's structure and ground state.", "In our tests on oxides, the gap in r²SCAN with a U missed measured ones by 0.5 eV on average, and was about as often too wide as too narrow.", "r²SCAN+U can choose the wrong magnetic order, or give one to a crystal that really has none."], "caution": "Some of these results are doubtful; see the notes after them.", "values": {"gap_slope_with_pressure_meV_per_GPa": 6.1, "gap_slope_with_log_volume_eV": -0.81, "least_direct_gap_slope_with_log_volume_eV": -0.8, "log_moment_slope_with_log_volume": 0.02, "hydrostatic_bulk_modulus_GPa": 133}, "structure": {"cell": {"a": 12.604, "c": 12.425}, "sites": [["Ca", "8c", 0, 0, 0.2501], ["Ca", "8d", 0.123, 0.25, 0.125], ["Ca", "8d", 0.6264, 0.25, 0.125], ["Fe", "8d", 0.3744, 0.25, 0.125], ["Al", "8d", 0.8746, 0.25, 0.125], ["Zr", "16e", -0.0004, 0.248, 0.8752], ["Si", "4a", 0, 0, 0], ["Si", "4b", 0, 0, 0.5], ["O", "16e", 0.0266, 0.1893, 0.721], ["O", "16e", 0.0342, 0.6981, 0.029], ["O", "16e", 0.0427, 0.0938, 0.4192], ["O", "16e", 0.0478, 0.5903, 0.3317], ["O", "16e", 0.153, 0.7252, 0.8196], ["O", "16e", 0.1531, 0.2161, 0.923]], "relaxed_in": "r²SCAN+U (U = 2.5 eV on Fe)", "starting_structure": "a calculated one from the Materials Project"}, "ground_state": {"method": "r²SCAN+U", "program": "dft", "energy_above_hull_meV_per_atom": 0, "band_gap_eV": 3.34, "magnetic_order": "antiferromagnetic"}, "notes_on_the_results": {"notes": ["With 2% less and more volume (steps of 0.02 in ln V), and the shape and atoms relaxed, in the same magnetic order, the pressure changes by +2.77 and −2.53 GPa, which is a bulk modulus of 133 GPa. Each 1% of volume changes a by 0.34% and c by 0.32%.", "The r²SCAN+U gap changes by +15 meV when squeezed and by −18 meV when stretched, so dE/d ln V is −0.81 eV and dE/dP is 6.1 meV per GPa.", "The gap stays direct, so the least direct gap has nearly the same slope.", "The integral of the spin density's size, which is 0.25 μB per atom, changes by −0.05% when squeezed and by +0.04% when stretched, so d ln m/d ln V is 0.02.", "A slope of under 1 eV in the volume is within the method's error, so even its sign is unsure."]}, "run_times": {"this_property": ["r²SCAN+U relaxation in a fixed cell, 5 runs (80 atoms, 45 k-points, spin-polarised): from 3.2 min (2 steps) to 8.2 min (4 steps) on 16 vCPUs (Intel Xeon), summing to 27 min.", "r²SCAN+U single point with band energies, 3 runs (80 atoms, 45 k-points, bands at 43 k-points, spin-polarised): 5.4 to 11 min each on 16 vCPUs (Intel Xeon), summing to 24 min.", "Together these used 13 vCPU-hours."]}}